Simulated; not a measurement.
{"formula": "CaRh3GeSi", "space_group": "P-6m2", "property": "electric field gradients and quadrupole couplings", "method": {"name": "r²SCAN", "program": "dft", "known_error": "In our tests on 74 crystals, 83 quadrupole couplings of various elements lay typically 10% from the measured ones, and within 25% four times in five, though small ones can be far off."}, "notes": ["The gradients are for atoms at rest. Vzz is the tensor's principal value of largest size. A coupling is the size of eQVzz/h, for the isotope's tabulated quadrupole moment Q (Stone, IAEA, INDC(NDS)-0833, 2021)."], "caution": "Some of these results are doubtful; see the notes after them.", "values": {"sites": {"Ca": {"Vzz_1e21_V_per_m2": 1.3, "asymmetry": 0.0, "Vzz_axis": "along c (towards a neighbouring Ca)", "isotope": "43Ca", "quadrupole_coupling_size_MHz": 1.28, "highest_NQR_line_MHz": 0.274}, "Rh": {"Vzz_1e21_V_per_m2": 5.92, "asymmetry": 0.05}, "Ge": {"Vzz_1e21_V_per_m2": -7.99, "asymmetry": 0.0, "isotope": "73Ge", "quadrupole_coupling_size_MHz": 37.9, "highest_NQR_line_MHz": 6.31}, "Si": {"Vzz_1e21_V_per_m2": -3.83, "asymmetry": 0.0}}}, "structure": {"cell": {"a": 5.633, "c": 3.621}, "sites": [["Ca", "1a", 0, 0, 0], ["Rh", "3k", 0.5034, 0.4966, 0.5], ["Ge", "1c", "1/3", "2/3", 0], ["Si", "1e", "2/3", "1/3", 0]], "relaxed_in": "r²SCAN", "starting_structure": "a calculated one from the Open Quantum Materials Database"}, "ground_state": {"method": "r²SCAN", "program": "dft", "energy_above_hull_meV_per_atom": 27, "magnetic_order": "none"}, "notes_on_the_results": {"notes": ["At Rh, Ge and Si, a coarser mesh of k-points may change the gradient by up to a quarter, or by 0.04 × 10²¹ V/m² where it is small."]}, "run_times": {"this_property": ["r²SCAN single point with electric field gradients (6 atoms, 5,175 k-points): 12 s on 16 vCPUs (AMD EPYC).", "r²SCAN single point with electric field gradients (6 atoms, 2,592 k-points): 25 s on 4 vCPUs (AMD EPYC).", "Together these used 4.9 vCPU-minutes."]}}